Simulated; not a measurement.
{"formula": "Sc2Fe3Ru", "space_group": "P6_3/mmc", "property": "magnetocrystalline anisotropy and orbital moments", "method": {"name": "r²SCAN with spin–orbit coupling, in the projected form, by second variation, summed by tetrahedra, without the spins' canting", "program": "dft", "known_error": "On 20 ferromagnetic metals in our tests, given their measured structures and orders, it had the measured easy direction for 16 and the anisotropy constant within a factor of two for 10, but another order can reverse its sign. r²SCAN has no unique form for spins that can tilt. On 60 random magnets with small cells, in the DFT code but with smearing, older PAW data and coarser k-meshes, the spin–orbit part in its multicollinear form, which we trust less, differed from the projected form's by a median of 21%, and had the other sign for 6."}, "notes": ["The anisotropy field is 2K/M, the magnetic hardness is √(K/μ₀M²), and the bound on the energy product is for a coercivity as large as that field.", "The anisotropy is for 0 K, and includes the dipolar energy. We haven't tested the orbital moments against measurements.", "The remaining notes are on the crystal's structure and ground state.", "r²SCAN puts the magnetic metals Cr, Fe and Co too low in energy beside many of their compounds, so one that has been made can seem unstable, most of all where that element is among its competing phases.", "r²SCAN can give a metal moments that are too large, or that the real one lacks, and can choose the wrong order."], "caution": "Some of these results are doubtful; see the notes after them.", "structure": {"cell": {"a": 4.998, "c": 8.39}, "sites": [["Sc", "4f", "1/3", "2/3", 0.0631], ["Fe", "6h", 0.8304, 0.6608, 0.25], ["Ru", "2a", 0, 0, 0]], "relaxed_in": "r²SCAN", "starting_structure": "a calculated one from the Materials Project"}, "values": {"anisotropy_constant_MJ_per_m3": 0.099, "anisotropy_energy_meV_per_magnetic_atom": 0.019, "easy_axis": "c", "direction_is_clear_of_the_k_point_error": true, "anisotropy_field_T": 0.31, "magnetic_hardness_parameter": 0.44, "bound_on_the_energy_product_kJ_per_m3": 122, "spin_magnetisation_T": 0.8, "orbital_moments_μB": {"spins along c": {"Sc": -0.003, "Fe": 0.046, "Ru": 0.022}, "spins along a": {"Sc": 0.0, "Fe": 0.048, "Ru": 0.013}}}, "ground_state": {"method": "r²SCAN", "program": "dft", "energy_above_hull_meV_per_atom": 21, "magnetic_order": "ferrimagnetic"}, "notes_on_the_results": {"notes": ["Spin–orbit coupling is added to the collinear state by second variation. In r²SCAN the spin moments within atomic spheres are Sc −0.56, Fe 2.66, Ru 0.60 μB. The magnetic atoms are taken to be those of Fe.", "The easy axis is c. Spins at right angles to it, along a, cost 0.0187 meV per magnetic atom more, so K = 0.099 MJ/m³, to within about 0.030 from the k-points and how they are summed.", "In meV per magnetic atom, the energy along a less that along c is made of +0.058 from spin–orbit coupling in second variation with smearing, +0.011 from removing the smearing and −0.051 from the dipolar fields between the atoms (without a sample's shape). Half the change in each element's spin–orbit energy is Sc +0.006, Fe +0.184, Ru −0.129. That splits what two elements cause together equally between them, and would add up to the first part if second order were exact.", "Orbital moments are means over a site's atoms, projected on orthogonalised (Löwdin) atomic orbitals, in second variation, and positive where parallel to the atom's spin.", "The elements' parts nearly cancel, so second variation may be far off a self-consistent result.", "The dipolar part is summed over the spin density of the run without spin–orbit coupling. It leaves out each atom's field on itself, taking an atom to be all the points that lie nearest to it.", "In its projected form, r²SCAN sees the spin density only along the direction that is being tested, so a tilt of the spins away from that direction has no exchange field. Symmetry lets the spins cant when they lie along some of these directions. The projected form leaves out the energy of that canting, which can exceed the whole anisotropy, and reverse its sign.", "The finest k-mesh has 2,560 points. The directions' energies are summed on it by tetrahedra, which have no smearing but converge more slowly with the k-mesh. The density, the spin and orbital moments and the elements' shares have a Gaussian smearing of 0.1 eV. The PAW data and the cutoff, of 561 eV, are the defaults of the DFT code.", "The remaining notes are on the crystal's structure and ground state.", "Another structure of this formula, one from Alexandria in space group R-3m, lies 20 meV per atom below the crystal."]}, "run_times": {"this_property": ["r²SCAN single point (12 atoms, 320 k-points, spin-polarised): 23 s on 4 vCPUs (Intel Xeon).", "NumPy and SciPy, dipolar sum over the spin density: 6 s on 4 vCPUs (Intel Xeon).", "r²SCAN single point with force-theorem magnetic anisotropy, continued from the converged state (12 atoms, 320 k-points, 2,560-point k-mesh for the non-self-consistent bands, spin-polarised): 3.4 min on 4 vCPUs (Intel Xeon).", "Together these used 15 vCPU-minutes."]}}